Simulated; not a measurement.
{"formula": "GaAlSb2", "space_group": "P-4m2", "property": "a dopant's or impurity's charge states, levels and formation energy", "of": {"defect": "Ni on Al's site"}, "series": ["Guests on Al's site in GaAlSb2 (P-4m2)", "Ni on Al's site in different crystals"], "results": {"r²SCAN+rVV10": {"method": {"name": "r²SCAN+rVV10 supercell at one k-point, searched from several starting structures in PBEsol, corrected for its size, and set against HSE06's band edges, with the energies of the states that are stable or nearly so from a larger supercell of 96 atoms at four k-points", "program": "VASP 6.6.1 for the supercells and the alignment of the band edges, and our DFT code for the host's permittivities, gap in HSE06 and competing phases, with our own scripts for the search, the relaxations and the size correction", "known_error": "As it's run here, against 45 measured levels of 3d metals on a site (19 in Si or Ge), this method was 0.21 eV off on average, or 17% of the gap (101% at worst), and mostly too high, where guessing mid-gap is 24% off. Any that it didn't find in the gap (8) count as at its edge. That missed our pass mark, since it often mistook the change from one guest to another. As it's run here, 30 levels of 3d metals were 0.19 eV from measured ones on average, or 22% of their mean depth, and mostly too high. Any that it didn't find in the gap (1) count as at its edge. The tests of the method as it's run here weren't blind: the calculation, and our rules for which values count, were refined after results on those cases had been seen, though nothing was fitted to them. With earlier builds and no larger supercell, a blind test passed our mark on 28 levels of Ti to Cu, nearly all in tetrahedral semiconductors, whose depths were 0.18 eV from measured ones on average (21% of the mean depth), though both in gaps of over 3.5 eV were 0.8 eV too high. Formation energies were checked only for 8 interstitial 3d metals in Si, and were 0.43 eV (16%) from measured ones on average, and mostly too low.", "formation_energies": "They are VASP's, all raised by 0.06 eV, which is our DFT code's difference from it on single points at a charge of −1, each with its own elements. That is because VASP's PAW files here are lighter."}, "values": {"host_band_gap_in_HSE06_eV": 1.09, "stable_charges": [0, -1, -2], "transition_levels": [{"charges": "0/-1", "above_valence_band_eV": 0.44, "below_conduction_band_eV": 0.66}, {"charges": "-1/-2", "above_valence_band_eV": 0.97, "below_conduction_band_eV": 0.12}], "formation_energy_with_fermi_level_at_valence_band_top_eV": {"+1": 2.11, "0": 2.04, "-1": 2.47, "-2": 3.45, "-3": 4.98}, "formation_energy_with_fermi_level_in_mid_gap_eV": 1.93, "growth_for_these_energies": {"favours_the_defect": "most", "chemical_potentials_from_elements_at_0_K_eV": {"Ni": -0.86, "Al": -0.48}, "in_equilibrium_with": ["elemental Sb", "solid AlSb from the Materials Project", "solid Ni₃Al₄ from the Materials Project"]}, "unpaired_electrons": {"0": 3, "-1": 2, "-2": 1}, "capture_of_a_carrier": {"doubt": "In r²SCAN+rVV10 a larger supercell with four k-points makes the relaxation energy 40% lower. If the defect's level is nearly degenerate, those four can hide a real Jahn–Teller distortion, and that cell's value may itself be too low. Neither cell's value is known to be right. This capture's own is the first cell's, so it and the distance, Huang–Rhys factor, barrier and emission that go with it can't be trusted. The zero-phonon line doesn't depend on it.", "charge_before": 0, "captures": "electron", "zero_phonon_line_eV": 0.66, "relaxation_energy_eV": 0.15, "mean_phonon_energy_meV": 16, "huang_rhys_factor": null, "classical_barrier_to_nonradiative_capture_eV": null, "emission_peak_if_radiative_eV": null, "emission_width_at_300_K_eV": null}}, "bader_charges": {"method": "Bader's partition of r²SCAN+rVV10's density in our DFT code, on VASP's structures and spins, in units of e. They are usually much smaller than formal charges.", "by_the_cell's_charge": {"0": {"guest": 0.04, "atom_that_it_replaces": 1.84, "nearest_neighbours": [{"element": "Sb", "count": 4, "mean_charge": -0.64, "in_the_perfect_crystal": -1.12}]}, "−1": {"guest": 0.02, "atom_that_it_replaces": 1.84, "nearest_neighbours": [{"element": "Sb", "count": 4, "mean_charge": -0.68, "in_the_perfect_crystal": -1.12}]}, "−2": {"guest": -0.11, "atom_that_it_replaces": 1.84, "nearest_neighbours": [{"element": "Sb", "count": 4, "mean_charge": -0.68, "in_the_perfect_crystal": -1.12}]}}}, "second_code": {"method": "Our DFT code repeated the stable states in r²SCAN+rVV10 as single points on VASP's structures and spins, with its own PAW files and its own energies of the elements. It then searched each for a lower electronic state, with the spin free and the atoms held. The structures, the band edges, any change in a larger supercell and any hydrogen-like estimate are taken from the first calculation, so those aren't checked.", "levels_above_valence_band": {"(0/−1)": {"VASP_eV": 0.44, "dft_eV": 0.43, "difference_as_percent_of_the_gap": -0.1}, "(−1/−2)": {"VASP_eV": 0.97, "dft_eV": 0.98, "difference_as_percent_of_the_gap": 0.9}}, "formation_energy_from_the_elements_in_mid_gap": {"VASP_eV": 1.49, "dft_eV": 1.55, "difference_as_percent": 3.8}, "search_by_charge": {"0": "It found no state more than 0.05 eV lower.", "−1": "It found no state more than 0.05 eV lower.", "−2": "It found no state more than 0.05 eV lower."}}}, "HSE06": {"method": {"name": "HSE06 supercell at one k-point, with the atoms relaxed from where r²SCAN+rVV10 left them after a search in PBEsol, and corrected for its size, with r²SCAN+rVV10's changes of energy in a larger supercell of 96 atoms at four k-points", "program": "Our DFT code, after the semilocal runs in VASP 6.6.1, with our own scripts for the search, the relaxations and the size correction", "known_error": "As it's run here, against 45 measured levels of 3d metals on a site (19 in Si or Ge), this method was 0.18 eV off on average, or 16% of the gap (101% at worst), where guessing mid-gap is 24% off. Any that it didn't find in the gap (7) count as at its edge. That missed our pass mark, since it often mistook the change from one guest to another. As it's run here, 30 levels of 3d metals were 0.18 eV from measured ones on average, or 21% of their mean depth. Any that it didn't find in the gap (5) count as at its edge. The tests of the method as it's run here weren't blind: the calculation, and our rules for which values count, were refined after results on those cases had been seen, though nothing was fitted to them."}, "values": {"host_band_gap_eV": 1.09, "stable_charges": [0, -1, -2], "transition_levels": [{"charges": "0/-1", "above_valence_band_eV": 0.19, "below_conduction_band_eV": 0.9, "doubt": "Its hole may be widely spread, which in so small a cell makes it too deep"}, {"charges": "-1/-2", "above_valence_band_eV": 0.85, "below_conduction_band_eV": 0.24}], "capture_of_a_carrier": {"charge_before": -2, "captures": "hole", "zero_phonon_line_eV": 0.85, "relaxation_energy_eV": 0.09, "mean_phonon_energy_meV": 21, "huang_rhys_factor": 4.4, "classical_barrier_to_nonradiative_capture_eV": 1.61, "emission_peak_if_radiative_eV": 0.76, "emission_width_at_300_K_eV": 0.17}}}, "DD-RSH-CAM": {"method": {"name": "DD-RSH-CAM supercell at one k-point, with the atoms relaxed from where r²SCAN+rVV10 left them after a search in PBEsol, and corrected for its size, with r²SCAN+rVV10's changes of energy in a larger supercell of 96 atoms at four k-points", "program": "Our DFT code, after the semilocal runs in VASP 6.6.1, with our own scripts for the search, the relaxations and the size correction", "known_error": "As it's run here, against 42 measured levels of 3d metals on a site (19 in Si or Ge), this method was 0.23 eV off on average, or 19% of the gap (89% at worst), where guessing mid-gap is 24% off. Any that it didn't find in the gap (7) count as at its edge. That missed our pass mark, since it often mistook the change from one guest to another. It gave no value for 3 more. As it's run here, 27 levels of 3d metals were 0.44 eV from measured ones on average, or 51% of their mean depth. We count that as a miss. Any that it didn't find in the gap (7) count as at its edge. It gave no value for 3 more, which may be the harder ones. The tests of the method as it's run here weren't blind: the calculation, and our rules for which values count, were refined after results on those cases had been seen, though nothing was fitted to them."}, "values": {"host_band_gap_eV": 1.16, "stable_charges": [0, -1], "further_charges_may_be_stable": true, "transition_levels": [{"charges": "0/-1", "above_valence_band_eV": null, "below_conduction_band_eV": null}]}}}, "formation_energy_from_the_elements_in_mid_gap": {"about": "The guest comes from its element at 0 K, and any atom that it replaces returns to its own, so no compound limits their chemical potentials. The Fermi level is in the middle of HSE06's gap, and each method has its own lowest charge there. The elements have r²SCAN's structures and magnetic orders in each method, but for weak moments and moves worth under 0.05 eV, and any change that r²SCAN found in a larger supercell is added in each. Unless it's noted otherwise, the r²SCAN and rev-vdW-DF2 values are VASP's, shifted by our DFT code's difference from it on single points in r²SCAN. The HSE06 value comes from the same code and supercells as its levels, with no dispersion forces. The rev-vdW-DF2 value comes from single points in VASP on r²SCAN's structures and spins, at each charge within 0.5 eV of the lowest in r²SCAN. HSE06's and rev-vdW-DF2's formation energies haven't been checked against measurements. HSE06's value rests on elemental Ni, and a hybrid is poorly suited to a magnetic metal.", "r²SCAN+rVV10": {"program": "VASP, shifted towards our DFT code", "charge": -1, "energy_eV": 1.55}, "HSE06": {"program": "our DFT code", "charge": -1, "energy_eV": 1.12, "by_charge_with_fermi_level_at_valence_band_top_eV": {"0": 1.48, "−1": 1.67, "−2": 2.52}}, "rev-vdW-DF2": {"program": "VASP, shifted towards our DFT code", "charge": -1, "energy_eV": 1.38}, "agreement": {"on_the_sign": "they agree", "spread_eV": 0.43, "spread_as_percent_of_the_mean_size": 32}}, "explaining_quantities": {"about": "These are for the first supercell, and the charges that came out stable, except those whose energy is only an estimate. Each functional relaxes from the last one's structure, and stops once it's predicted to gain under 8 meV more (16 in r²SCAN, after its first step), so distances may be a few hundredths of an Å off its own minimum, or still the last one's. One k-point can split bonds that should be equal, by as much as 6% for a soft centre in a narrow gap, and so a splitting of that size doesn't show a real distortion. A guest's move off its site may be false too. Orbitals are Kohn–Sham ones at the supercell's one k-point, which misses the band edges, and count from that functional's own valence-band top with no correction for the cell's charge, so they aren't transition levels. The nearest atoms needn't all be bonded.", "host_band_edges_on_r²SCAN+rVV10's_structure_with_the_mean_potentials_aligned": {"r²SCAN+rVV10": {"valence_band_top_eV": 0.0, "conduction_band_bottom_eV": 0.73}, "HSE06": {"valence_band_top_eV": -0.23, "conduction_band_bottom_eV": 0.86}}, "host_static_permittivity_in_r²SCAN_principal_values": [13.6, 13.6, 13.6], "r²SCAN+rVV10": {"moments_and_shares": "within VASP's atomic spheres", "nearest_atoms_of_the_replaced_atom_Å": {"Sb": [2.66, 2.66, 2.66, 2.66]}, "by_charge": {"0": {"nearest_atoms_Å": {"Sb": [2.5, 2.51, 2.51, 2.51]}, "guest_off_its_site_Å": 0.06, "largest_move_of_a_host_atom_Å": 0.2, "the_cell's_moment_μB": 3, "moment_on_the_guest_μB": 1.07, "highest_filled_orbital": {"eV": 0.06, "percent_on_the_guest": 12}, "lowest_empty_orbital": {"eV": 0.26, "percent_on_the_guest": 58}}, "-1": {"nearest_atoms_Å": {"Sb": [2.48, 2.48, 2.5, 2.5]}, "guest_off_its_site_Å": 0.1, "largest_move_of_a_host_atom_Å": 0.22, "the_cell's_moment_μB": 2, "moment_on_the_guest_μB": 0.95, "highest_filled_orbital": {"eV": 0.12, "percent_on_the_guest": 14}, "lowest_empty_orbital": {"eV": 0.55, "percent_on_the_guest": 63}}, "-2": {"nearest_atoms_Å": {"Sb": [2.46, 2.46, 2.47, 2.47]}, "guest_off_its_site_Å": 0.06, "largest_move_of_a_host_atom_Å": 0.23, "the_cell's_moment_μB": 1, "moment_on_the_guest_μB": 0.59, "highest_filled_orbital": {"eV": 0.45, "percent_on_the_guest": 63}, "lowest_empty_orbital": {"eV": 0.92, "percent_on_the_guest": 63}}}}, "HSE06": {"moments_and_shares": "Hirshfeld's and Voronoi's, in our DFT code", "nearest_atoms_of_the_replaced_atom_Å": {"Sb": [2.65, 2.65, 2.66, 2.66]}, "by_charge": {"0": {"nearest_atoms_Å": {"Sb": [2.56, 2.57, 2.57, 2.57]}, "guest_off_its_site_Å": 0.12, "largest_move_of_a_host_atom_Å": 0.17, "the_cell's_moment_μB": 3, "moment_on_the_guest_μB": 1.44, "highest_filled_orbital": {"eV": -0.04, "percent_on_the_guest": 4}, "lowest_empty_orbital": {"eV": 0.33, "percent_on_the_guest": 9}}, "-1": {"nearest_atoms_Å": {"Sb": [2.56, 2.56, 2.57, 2.58]}, "guest_off_its_site_Å": 0.12, "largest_move_of_a_host_atom_Å": 0.15, "the_cell's_moment_μB": 2, "moment_on_the_guest_μB": 1.38, "highest_filled_orbital": {"eV": 0.0, "percent_on_the_guest": 4}, "lowest_empty_orbital": {"eV": 1.22, "percent_on_the_guest": 51}}, "-2": {"nearest_atoms_Å": {"Sb": [2.52, 2.53, 2.53, 2.55]}, "guest_off_its_site_Å": 0.08, "largest_move_of_a_host_atom_Å": 0.17, "the_cell's_moment_μB": 1, "moment_on_the_guest_μB": 0.91, "highest_filled_orbital": {"eV": 0.17, "percent_on_the_guest": 26}, "lowest_empty_orbital": {"eV": 1.89, "percent_on_the_guest": 4}}}}, "DD-RSH-CAM": {"moments_and_shares": "Hirshfeld's and Voronoi's, in our DFT code", "nearest_atoms_of_the_replaced_atom_Å": {"Sb": [2.65, 2.65, 2.65, 2.65]}, "by_charge": {"-1": {"is_settled": false, "nearest_atoms_Å": {"Sb": [2.64, 2.64, 2.65, 2.65]}, "guest_off_its_site_Å": 0.1, "largest_move_of_a_host_atom_Å": 0.07, "the_cell's_moment_μB": 2, "moment_on_the_guest_μB": 1.87, "highest_filled_orbital": {"eV": -0.05, "percent_on_the_guest": 3}, "lowest_empty_orbital": {"eV": 1.86, "percent_on_the_guest": 3}}}}}, "structure": {"host": {"relaxed_in": "r²SCAN+rVV10", "relaxed_by": "our DFT code", "cell": {"a": 4.338, "c": 6.129}, "sites": [["Ga", "1a", 0, 0, 0], ["Al", "1c", 0.5, 0.5, 0.5], ["Sb", "2g", 0, 0.5, 0.2487]], "starting_structure": "an ordered model of a disordered alloy, made by putting other elements into a structure from the Materials Project or the Crystallography Open Database and relaxing it with the learned potential PET-OMat"}, "defect_in_r²SCAN+rVV10": {"supercell_vectors_Å": [[-4.338, -8.677, -6.129], [4.338, -8.677, 6.129], [-8.677, 4.338, 6.129]], "the_16_nearest_atoms_from_the_guest_by_charge_Å": {"0": [["Sb", 2.0, 0.0, -1.5], ["Sb", -2.02, 0.0, -1.49], ["Sb", -0.03, 2.09, 1.38], ["Sb", -0.02, -2.1, 1.37], ["Ga", 2.11, 2.16, 2.95], ["Ga", 2.12, -2.17, 2.96], ["Ga", -2.16, 2.16, 2.97], ["Ga", -2.15, -2.17, 2.96], ["Al", 4.28, -0.01, -0.08], ["Al", -4.3, 0.01, -0.07], ["Ga", 2.14, -2.14, -3.09], ["Ga", 2.14, 2.14, -3.09], ["Ga", -2.16, -2.14, -3.09], ["Ga", -2.16, 2.14, -3.09], ["Al", -0.02, -4.35, -0.07], ["Al", 0.0, 4.35, -0.06]], "-1": [["Sb", -2.11, 0.01, -1.31], ["Sb", 2.13, -0.01, -1.29], ["Sb", 0.02, 2.0, 1.5], ["Sb", 0.02, -2.01, 1.49], ["Ga", 2.18, 2.11, -2.89], ["Ga", -2.17, -2.12, -2.91], ["Ga", 2.18, -2.12, -2.9], ["Ga", -2.16, 2.13, -2.92], ["Al", 0.02, -4.3, 0.11], ["Al", -0.01, 4.3, 0.12], ["Ga", -2.1, 2.15, 3.1], ["Ga", -2.1, -2.16, 3.09], ["Ga", 2.13, 2.16, 3.1], ["Ga", 2.12, -2.17, 3.1], ["Al", -4.36, 0.02, 0.08], ["Al", 4.4, -0.01, 0.07]], "-2": [["Sb", -2.04, 0.0, -1.38], ["Sb", 2.05, 0.0, -1.37], ["Sb", 0.01, -1.96, 1.49], ["Sb", 0.0, 1.97, 1.49], ["Ga", -2.18, -2.1, -2.97], ["Ga", 2.19, 2.09, -2.97], ["Al", 0.0, -4.24, 0.09], ["Ga", -2.19, 2.09, -2.98], ["Ga", 2.2, -2.1, -2.97], ["Al", -0.01, 4.25, 0.09], ["Al", -4.3, 0.0, 0.01], ["Ga", -2.09, 2.17, 3.08], ["Al", 4.31, 0.01, 0.01], ["Ga", -2.09, -2.17, 3.09], ["Ga", 2.09, 2.18, 3.08], ["Ga", 2.1, -2.19, 3.09]]}}}, "notes": {"on all the methods": ["Charges from +1 to −3 were calculated, in a supercell of 48 atoms whose images lie 11.5 Å apart. There, at one mean-value k-point, away from Γ, VASP relaxed 43 defect structures with PBEsol, and then, with r²SCAN+rVV10, the best at each charge that the defect held. A relaxation stops, often at its first step in the second functional, once it is predicted to gain under 4 meV more in the first or 8 meV in the second (16 after its first step), and that gain is counted. One that runs out of steps may have up to 50 meV left. The size correction (after Kumagai and Oba) uses a static permittivity of 13.6. Of the structures in PBEsol, 20 began from random distortions, at charges of +1, 0, −1, −2 and −3. Where PBEsol left other forms near the best there, the lowest few were relaxed in r²SCAN+rVV10 too. That stage found no clearly lower state that is counted.", "Only the nearest neighbours are listed, so longer bonds may be left out.", "Every value leaves out spin–orbit coupling, which in r²SCAN+rVV10 narrows the host's gap by 0.21 eV (28%).", "The host was relaxed with its symmetry kept. On a coarser k-mesh that both codes took, VASP's gap with the supercell's PAW files differs from our DFT code's in HSE06 by +0.032 eV (+2.9%), and in DD-RSH-CAM by +0.132 eV (+11.2%). The conduction-band bottom is set by our DFT code's gap, so depths below it from VASP's cells would change by as much against VASP's own.", "DD-RSH-CAM's share of exact exchange comes from the electronic permittivity in r²SCAN, and wasn't made self-consistent. Fitted to the screening in the random-phase approximation on r²SCAN's bands, its inverse range is 1.15 Å⁻¹.", "The search can still miss a lower structure. In 91 settled defects of a random sample, twelve further random starting structures at each charge that they held lowered the least energy at some Fermi level by over 0.1 eV in 11, in r²SCAN's first supercell. The median of those falls was 0.4 eV (17% of the gap), and the largest 1.9 eV. Counting unstable charges too, 27 of 424 states fell by over 0.1 eV. This record's values include no such further random structures.", "To scale any error here, 0.1 eV is 9.1% of this crystal's gap in HSE06. The tests and other runs of ours that the methods' notes cite mostly used earlier builds of the programs."], "on r²SCAN+rVV10": ["Aligned by the mean electrostatic potential, HSE06's valence-band top lies 0.23 eV below r²SCAN+rVV10's, and its conduction-band bottom 0.13 eV above r²SCAN+rVV10's, whose gap is 0.73 eV with the supercell's settings. Unless it is said below, a deep level stays put while those edges move, so its depth changes by that edge's shift.", "With r²SCAN+rVV10, VASP also relaxed the states that are stable or nearly so in a larger supercell, of 96 atoms whose images lie 15.0 Å apart, and corrected them likewise. That changed their energies by +0.16 eV at +1, +0.06 eV at 0, +0.09 eV at −1 and +0.03 eV at −2. In that cell they and the perfect crystal were last relaxed with four k-points in place of one, which by itself changed their energies by up to 0.06 eV, except that a state with a trapped or a widely spread carrier kept one, and takes that change from a state without it. The results include those changes, while the structures and the relaxation that follows a capture are the first cell's. Any other charge takes the change of the nearest one that was repeated. Counting from the valence-band top, the first cell alone gave (0/−1) at 0.41 eV; (−1/−2) at 1.04 eV.", "Where one more hole or electron leaves the structure and the other spins much as they were, the number of such carriers that are taken to move with their band edge grows by at most one, and beyond the stable charges it doesn't fall. ", "No positive state was found to be stable in the gap (though the crossing (+1/0) lies only 0.08 eV inside the valence band).", "At a charge of −1, with two unpaired electrons and 66% of the atoms' spin on one Ni, it has 4 Sb at 2.49 Å, where Al had 4 Sb at 2.66 Å. At a charge of −2, with one unpaired electron and 73% of the atoms' spin on one Ni, it has 4 Sb at 2.46 Å, where Al had 4 Sb at 2.66 Å. At a charge of 0, with three unpaired electrons and 53% of the atoms' spin on one Ni, it has 4 Sb at 2.51 Å, where Al had 4 Sb at 2.66 Å.", "These energies put the crystal 4 meV per atom above its competing phases of other formulas, which is within the functional's error, so it is taken as level with them, which narrows the chemical potentials' range or fixes them.", "At a charge of 0 the defect can capture an electron from the conduction-band bottom, which frees 0.66 eV. The atoms then move, by 3.3 amu^½ Å in mass-weighted distance, and give 0.15 eV to phonons. By the forces that set off that motion, the phonons' mean energy is 16 meV. Any error in HSE06's gap passes into these energies. This isn't the light of a transition within Ni's own d or f shells, which wasn't calculated. In our tests of an earlier version of this method in GaN, emission peaks were 0.15 to 0.9 eV too low, or 4 to 26% of its gap. In r²SCAN+rVV10 a larger supercell with four k-points makes the relaxation energy 40% lower. If the defect's level is nearly degenerate, those four can hide a real Jahn–Teller distortion, and that cell's value may itself be too low. Neither cell's value is known to be right. This capture's own is the first cell's, so it and the distance, Huang–Rhys factor, barrier and emission that go with it can't be trusted. The zero-phonon line doesn't depend on it.", "Where Ni has a partly filled d or f shell, its levels are less sure, since r²SCAN misplaces such a shell. That near the conduction-band bottom, and at so high a charge, (−1/−2) may not lie in the gap at all, given the error of the correction for the cell's size.", "At a charge of +1 and −3, where it isn't stable, the last carriers may be the band's own, which only so small a cell holds near the defect. The level (−1/−2) lies inside r²SCAN's own conduction band, and would leave the gap if it moved with that edge to HSE06's.", "The chemical potentials rest on energies at 0 K in r²SCAN+rVV10, by our DFT code, of the elements, the host and any competing phases, each relaxed within its symmetry and searched for lower magnetic states in small cells. Those phases were picked from lists of known and predicted crystals by earlier calculations and learned potentials' estimates, so one may have been missed. Unmeasured cells that seem to be only the host with a little of the guest weren't counted."], "on HSE06": ["Our DFT code then relaxed the perfect cell and seven of the defect's structures in HSE06, on the same lattice but without dispersion forces. The perfect cell's atoms moved by up to 0.01 Å, which gained 0.00 eV, and the defect's structures were given the same moves beforehand. The valence-band top and the gap of 1.09 eV are HSE06's by our DFT code for the crystal's own cell, whose atoms were relaxed likewise, but on a k-mesh and with its symmetry kept. That hardly changed the gap.", "A carrier is widely spread in the hybrid. In so small a cell such a hole's exchange with itself and the size correction tend to make its level too deep, and it may really be shallow.", "At each structure's end our DFT code searched for a lower electronic state, with the net spin free. The atoms were held in that search, so it can miss a state that is lower only once they have moved. For the states that count it found none more than 0.03 eV lower.", "With r²SCAN+rVV10, VASP also relaxed the states that are stable or nearly so in a larger supercell, of 96 atoms whose images lie 15.0 Å apart, and corrected them likewise. That changed their energies by +0.16 eV at +1, +0.06 eV at 0, +0.09 eV at −1 and +0.03 eV at −2. In that cell they and the perfect crystal were last relaxed with four k-points in place of one, which by itself changed their energies by up to 0.06 eV, except that a state with a trapped or a widely spread carrier kept one, and takes that change from a state without it. HSE06 wasn't run in that cell, and its energies at those charges are given the same changes. Any other charge takes the change of the nearest one that was repeated.", "As the Fermi level rises through the gap, the defect's charge goes from 0 to −1, then −2. (0/−1) lies 0.19 eV above the valence-band top and 0.90 eV below the conduction-band bottom. (−1/−2) lies 0.85 eV above the valence-band top and 0.24 eV below the conduction-band bottom. No positive state was found to be stable in the gap (though the crossing (+1/0) lies only 0.08 eV inside the valence band).", "Counting from the valence-band top, the study from r²SCAN+rVV10's energies, in the same gap, has (0/−1) at 0.44 eV; (−1/−2) at 0.97 eV.", "At a charge of −1, with two unpaired electrons and 69% of the atoms' spin on one Ni, it has 4 Sb at 2.57 Å, where Al had 4 Sb at 2.66 Å. At a charge of 0, with three unpaired electrons and 48% of the atoms' spin on one Ni, it has 4 Sb at 2.57 Å, where Al had 4 Sb at 2.66 Å. At a charge of −2, with one unpaired electron and 89% of the atoms' spin on one Ni, it has 4 Sb at 2.52 to 2.55 Å, where Al had 4 Sb at 2.66 Å.", "The defect's own relaxation in HSE06 gained 0.07 eV at +1, 0.07 eV at 0, 0.10 eV at −1, 0.10 eV at −2 and 0.01 eV at −3. At a charge of 0 a carrier has a wide orbital, which in so small a cell gains up to 0.09 eV too much by exchange with itself, so it may be bound that much less.", "At a charge of −2 the defect can capture a hole from the valence-band top, which frees 0.85 eV. The atoms then move, by 2.3 amu^½ Å in mass-weighted distance, and give 0.09 eV to phonons, so the emission peaks at 0.76 eV. By the forces that set off that motion, the phonons' mean energy is 21 meV, and so the Huang–Rhys factor is 4.4. That makes the band 0.10 eV wide at half its height in the cold, and 0.17 eV at 300 K. The two states' parabolas cross 1.6 eV up, which is the classical barrier to capture without light. Any error in HSE06's gap passes into these energies. Stiff modes rule the phonons' mean energy, so the Huang–Rhys factor is a lower bound. This isn't the light of a transition within Ni's own d or f shells, which wasn't calculated. This hybrid's light, as it's calculated here, wasn't checked against measurement. This capture's relaxation rests on one k-point in the first supercell, and has no usable check on more. ", "Where Ni has a partly filled d or f shell, its levels are less sure, since its starting structures and spins come from semilocal functionals, and a hybrid too can misplace such a shell. That near the conduction-band bottom, and at so high a charge, (−1/−2) may not lie in the gap at all, given the error of the correction for the cell's size."], "on DD-RSH-CAM": ["Our DFT code then relaxed the perfect cell and seven of the defect's structures in DD-RSH-CAM, on the same lattice but without dispersion forces. The perfect cell's atoms moved by up to 0.02 Å, which gained 0.02 eV, and the defect's structures were given the same moves beforehand. The valence-band top and the gap of 1.16 eV are DD-RSH-CAM's by our DFT code for the crystal's own cell, whose atoms were relaxed likewise, but on a k-mesh and with its symmetry kept. That narrowed the gap by 0.01 eV. DD-RSH-CAM's share of exact exchange falls from 100% at short range to 8% at long range, which is the inverse of the crystal's electronic permittivity, and is half way between at 0.4 Å.", "At each structure's end our DFT code searched for a lower electronic state, with the net spin free. The atoms were held in that search, so it can miss a state that is lower only once they have moved. At a charge of +1 it found a state 1.86 eV lower, with a net moment of 2.0 μB, which isn't counted, since a carrier is in a band or a wide orbital there, which gains too much by exchange with itself in so small a cell. At a charge of −3 it found a state 0.95 eV lower, with a net moment of 0.0 μB, which isn't counted, since a carrier is in a band or a wide orbital there, which gains too much by exchange with itself in so small a cell.", "With r²SCAN+rVV10, VASP also relaxed the states that are stable or nearly so in a larger supercell, of 96 atoms whose images lie 15.0 Å apart, and corrected them likewise. That changed their energies by +0.16 eV at +1, +0.06 eV at 0, +0.09 eV at −1 and +0.03 eV at −2. In that cell they and the perfect crystal were last relaxed with four k-points in place of one, which by itself changed their energies by up to 0.06 eV, except that a state with a trapped or a widely spread carrier kept one, and takes that change from a state without it. DD-RSH-CAM wasn't run in that cell, and its energies at those charges are given the same changes. Any other charge takes the change of the nearest one that was repeated.", "As the Fermi level rises through the gap, the defect's charge goes from 0 to −1. (0/−1) isn't settled: at a charge of 0, a further hole may well be held like the one before it, but this method can't show by how much. It isn't known whether the defect can turn positive.", "Counting from the valence-band top, the study from r²SCAN+rVV10's energies, in HSE06's gap of 1.1 eV, has (0/−1) at 0.44 eV; (−1/−2) at 0.97 eV. That puts (0/−1) 0.66 eV and (−1/−2) 0.12 eV below HSE06's conduction-band bottom.", "At a charge of −1, with two unpaired electrons and 94% of the atoms' spin on one Ni, it has 4 Sb at 2.64 Å, where Al had 4 Sb at 2.65 Å.", "In DD-RSH-CAM some of the charge is in a band at a charge of 0, so that state is left out.", "The defect's own relaxation in DD-RSH-CAM gained 0.28 eV at +1, 0.47 eV at −1, 0.23 eV at −2 and 0.01 eV at −3.", "Where Ni has a partly filled d or f shell, its levels are less sure, since its starting structures and spins come from semilocal functionals, and a hybrid too can misplace such a shell.", "These further numbers aren't settled. A state at a charge of 0 isn't counted, since some of the charge is in a band. If it is counted, then by DD-RSH-CAM's own states, at +1, 0, −1, −2 and −3, (0/−1) lies 0.21 eV above the valence-band top. The energy of so spread a hole depends on the cell. At its one k-point, the perfect crystal's highest filled level lies 0.19 eV below the valence-band top, and the hole gains up to 0.14 eV by exchange with itself."]}, "run_times": ["HSE06 single point, with a search for lower states, in our DFT code, 2 runs (48 atoms): 156 to 621 s each on 8 vCPUs (AMD EPYC).", "HSE06 relaxation, with a search for lower states, in our DFT code, 8 runs (48 atoms): 459 to 3,921 s each on 8 vCPUs (AMD EPYC, Intel Xeon).", "HSE06 band edges of the host in our DFT code, 2 runs (4 atoms): 12 to 14 s each on 16 vCPUs (Intel Xeon).", "HSE06 relaxation of the host's own cell in our DFT code (4 atoms): 20 s on 8 vCPUs (Intel Xeon).", "DD-RSH-CAM single point, with a search for lower states, in our DFT code (48 atoms): 342 s on 8 vCPUs (Intel Xeon).", "DD-RSH-CAM relaxation, with a search for lower states, in our DFT code, 8 runs (48 atoms): 171 to 5,024 s each on 8 vCPUs (AMD EPYC, Intel Xeon).", "DD-RSH-CAM band edges of the host in our DFT code, 2 runs (4 atoms): 16 to 21 s each on 16 vCPUs (Intel Xeon).", "DD-RSH-CAM relaxation of the host's own cell in our DFT code (4 atoms): 11 s on 8 vCPUs (AMD EPYC).", "HSE06 single point of a reference in our DFT code, 2 runs (1 atoms): 7 to 94 s each on 8 vCPUs (AMD EPYC).", "r²SCAN+rVV10 single point, with a search for lower states, in our DFT code, 4 runs (48 atoms): 53 to 230 s each on 8 vCPUs (AMD EPYC, Intel Xeon).", "r²SCAN+rVV10 single point of a reference in our DFT code, 2 runs (1 atoms): 5 to 6 s each on 8 vCPUs (AMD EPYC, Intel Xeon)."]}